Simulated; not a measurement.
{"material": "amorphous SiO₂/largely crystalline HfO₂ with an oxide layer of 50% Li and 50% P", "family": "dipole layers between amorphous silica and largely crystalline hafnia", "design": {"dopant": "Li", "codopant": "P", "share": 50}, "added_cations_1e14_per_cm2": {"Li": 3.63, "P": 3.63}, "method": "Learned potentials made this structure. NEP89 quenched the two films, and PET-MAD relaxed them, and then, with every mass set to 25 u, melted the middle of the stack at 5000 K, held it at 3200 K for 4.5 ps, cooled it to 1400 K in 9 ps and then to 100 K, and relaxed it. r²SCAN at 500 eV (PAW, Γ point, dipole correction) then relaxed it for up to 12 steps, towards 0.12 eV/Å. Atoms tagged 0 stayed where the potentials put them, and those tagged 2 moved as one body. The undoped stacks' and crystalline oxides' values were calculated beforehand in the DFT code, with the same PAW files. A threshold shift is the vacuum step of a blank, which is the same stack with a layer of HfO₂, less this stack's. In trials with P alone, no chain of bonds joined the silica to the hafnia in 3 of 16 cells. The shift of such a cell is that of two separate faces with the oxide between them, and not of a bonded gate stack.", "check_against_measurements": "This method missed its check: for six elements, differences between mean shifts were 0.32 V off, where 0.25 was allowed and predicting no change gives 0.44. That supports a large change's direction, and not its size. The other quantities are unchecked. No measured shift was compared for Li. No measured shift was compared for P.", "limits": "There is no silicon channel, gate metal or fixed charge, and the layer was put at the interface by hand. The potentials have no explicit long-range electrostatics. PET-MAD's energies favour large dipoles more than r²SCAN's do, so it probably exaggerates differences between layers. The slab's free faces can set its gap. The melt's height is fixed by an assumed volume for each oxide, which the added thickness mostly repeats.", "note": "This is one small glass. Its step scatters from glass to glass by 0.6 to 1.2 V, depending on the layer, so only the mean of many is a prediction. A state's shares are as the DFT code divides it among the atoms, and another division would give other shares.", "zero_of_the_shifts": "The blank only adds HfO₂ to HfO₂, which should shift nothing, yet its vacuum step lies 0.26 ± 0.05 V from that of the stack with no layer, for an unknown cause. So the zero of these shifts is unsure by about that much, and those from the blank were mostly more negative than the measured ones.", "threshold_shift_of_all_cells_V": {"mean": -0.717, "standard_error": 0.1, "cells": 127, "mean_from_the_stack_with_no_layer": -0.445}, "r2SCAN": {"vacuum_step_hafnia_less_silica_eV": 0.444, "slab_gap_eV": 3.396, "highest_filled_state_shares": {"Si": 0.0, "O": 0.95, "Hf": 0.05, "P": 0.0, "Li": 0.0}, "lowest_empty_state_shares": {"Si": 0.03, "O": 0.5, "Hf": 0.46, "P": 0.0, "Li": 0.01}, "threshold_shift_V": -1.605, "largest_force_left_eV_per_angstrom": 0.112, "dopants": {"Li": {"effective_coordination_number": 3.44, "oxygen_bond_angstrom": 1.97, "share_of_its_oxygens_on_Si": 0.09, "share_of_its_oxygens_on_Hf": 0.64}, "P": {"effective_coordination_number": 3.92, "oxygen_bond_angstrom": 1.537, "share_of_its_oxygens_on_Si": 0.19, "share_of_its_oxygens_on_Hf": 0.56}}, "Si_O_Si_bridges": 46, "oxygens_on_one_Si": 4, "O_O_bonds": 0}, "structure_from_the_learned_potentials": {"cell_angstrom": [10.5, 10.5, 29.0], "elements": "Si Si O O Si O Si O Si Si O O O O O O Si O O Si O O Si O O O O O Si O O O O Si O O Si Si O O Si O Si Si O O Si Si O O O O O O Si O O O O O O O Si O O Si O Si Si O O Si O O O O O O Hf O Hf O O O Hf O O O O O O O Hf O O Hf O O O Hf O Hf Hf Hf Hf O Hf O Hf Hf O Hf O O O O O Hf O O Hf Hf O O Hf Hf O O O O O O O O O Hf Hf O O O Hf O Hf Hf O O P O O Li O P O O O Li O P P O O Li O Li", "tags": "01010000111000011101111001001111111001100001110001010110001110011110111022211112211121111122122211112122122121122121211221212111121112221121111211111111111111111111", "positions_angstrom": [[4.026, 0.804, 6.092], [7.929, 3.384, 12.093], [7.85, 9.579, 5.246], [7.399, 6.627, 10.359], [6.425, 9.243, 6.004], [7.815, 1.216, 8.46], [9.622, 6.257, 5.922], [5.628, 2.714, 8.74], [4.614, 7.566, 10.769], [2.608, 2.72, 10.679], [0.953, 5.715, 11.611], [0.784, 2.546, 5.402], [5.471, 4.987, 5.453], [0.204, 5.222, 5.221], [9.85, 6.064, 7.54], [5.119, 7.362, 9.231], [6.767, 1.888, 9.544], [1.755, 9.935, 9.442], [6.724, 6.075, 7.514], [6.368, 6.334, 9.068], [10.172, 4.506, 9.615], [3.554, 3.928, 10.168], [0.167, 4.364, 11.144], [9.876, 7.841, 5.575], [8.093, 5.905, 5.412], [5.281, 8.942, 11.206], [2.8, 4.302, 5.341], [1.184, 4.244, 7.414], [6.77, 6.186, 11.837], [5.872, 0.79, 10.33], [1.509, 6.297, 9.122], [2.333, 1.899, 9.331], [7.781, 2.478, 13.394], [4.696, 3.986, 9.016], [5.801, 4.949, 9.626], [3.598, 0.368, 7.626], [8.024, 10.09, 8.37], [1.564, 6.872, 10.638], [5.175, 6.442, 11.801], [4.524, 2.376, 5.936], [1.084, 0.961, 5.705], [5.212, 10.276, 5.62], [9.383, 9.387, 5.816], [8.807, 9.613, 11.356], [9.423, 4.101, 12.131], [3.338, 2.008, 11.92], [1.238, 4.073, 5.802], [2.177, 0.593, 8.415], [4.113, 4.438, 7.593], [4.932, 0.296, 12.814], [6.049, 7.687, 5.605], [3.043, 7.396, 10.926], [2.629, 0.649, 5.224], [8.308, 9.392, 9.815], [5.936, 10.338, 11.634], [6.734, 9.429, 7.606], [9.28, 9.691, 7.421], [1.032, 0.646, 7.292], [7.662, 2.685, 10.649], [1.186, 3.148, 11.274], [0.688, 8.182, 10.884], [10.432, 10.447, 5.123], [4.257, 4.004, 6.036], [7.506, 10.301, 12.051], [6.908, 4.634, 12.22], [1.143, 9.727, 10.923], [10.212, 10.464, 11.268], [0.467, 5.274, 8.434], [3.341, 0.615, 12.75], [9.163, 8.316, 12.325], [2.313, 10.112, 11.975], [6.55, 6.152, 5.919], [5.471, 9.88, 23.065], [7.937, 8.461, 21.722], [2.921, 10.004, 23.178], [0.465, 1.744, 17.861], [7.87, 2.402, 19.023], [0.735, 6.92, 16.845], [0.976, 4.724, 18.706], [10.444, 10.032, 23.221], [9.773, 1.457, 22.868], [2.383, 0.294, 16.646], [0.188, 8.304, 21.116], [2.845, 0.703, 14.275], [9.54, 4.795, 22.735], [1.401, 6.563, 19.436], [7.257, 7.079, 13.107], [7.201, 8.309, 16.768], [5.43, 5.153, 21.148], [5.405, 8.346, 18.265], [3.032, 6.662, 23.106], [7.961, 4.609, 21.551], [2.413, 1.362, 18.39], [0.536, 3.12, 23.015], [8.406, 6.487, 23.196], [6.692, 10.066, 21.495], [5.76, 3.766, 18.759], [9.591, 4.617, 18.247], [1.896, 3.114, 19.442], [2.844, 7.222, 16.145], [5.5, 1.405, 21.259], [3.773, 8.974, 19.365], [4.176, 8.344, 22.616], [1.866, 3.116, 21.489], [5.794, 1.594, 18.432], [2.689, 8.371, 21.202], [1.577, 10.067, 21.572], [3.971, 2.431, 17.701], [4.228, 1.157, 22.869], [9.174, 1.136, 18.117], [6.336, 2.39, 16.681], [9.598, 8.136, 22.773], [0.346, 6.547, 23.077], [5.204, 8.554, 20.851], [2.766, 4.909, 21.261], [0.228, 1.24, 21.192], [5.753, 1.848, 23.877], [4.994, 4.122, 16.788], [9.5, 9.655, 18.399], [8.623, 3.067, 23.577], [6.902, 6.436, 21.679], [7.538, 4.537, 19.077], [8.012, 0.977, 22.147], [0.232, 4.803, 21.028], [4.295, 5.044, 22.77], [9.154, 5.999, 16.583], [7.085, 10.252, 19.445], [1.769, 9.969, 19.453], [2.654, 8.24, 17.872], [3.452, 3.121, 22.94], [9.283, 7.241, 18.279], [9.182, 4.349, 15.454], [1.663, 4.243, 16.845], [5.524, 6.873, 23.053], [2.706, 1.253, 21.348], [1.659, 6.571, 21.508], [7.648, 3.078, 15.32], [4.188, 0.332, 19.054], [5.984, 4.4, 23.557], [7.355, 5.312, 17.251], [0.595, 8.205, 18.473], [3.999, 5.835, 16.96], [7.689, 8.383, 18.739], [6.813, 2.914, 22.637], [3.538, 3.697, 15.238], [7.28, 6.611, 19.703], [8.467, 7.902, 13.702], [5.809, 10.402, 16.883], [9.28, 6.904, 14.541], [4.765, 4.354, 13.834], [2.14, 8.884, 15.03], [2.103, 4.254, 15.338], [4.743, 8.304, 15.817], [2.152, 5.731, 14.842], [8.082, 9.126, 14.428], [0.196, 2.141, 15.758], [8.769, 1.5, 16.225], [5.73, 8.89, 16.8], [1.904, 10.375, 15.254], [0.48, 0.299, 15.012], [1.104, 3.468, 14.53], [10.291, 4.817, 13.977], [6.089, 4.319, 15.068], [9.129, 10.498, 15.065]]}, "structure_after_r2SCAN": {"cell_angstrom": [10.5, 10.5, 29.0], "elements": "Si Si O O Si O Si O Si Si O O O O O O Si O O Si O O Si O O O O O Si O O O O Si O O Si Si O O Si O Si Si O O Si Si O O O O O O Si O O O O O O O Si O O Si O Si Si O O Si O O O O O O Hf O Hf O O O Hf O O O O O O O Hf O O Hf O O O Hf O Hf Hf Hf Hf O Hf O Hf Hf O Hf O O O O O Hf O O Hf Hf O O Hf Hf O O O O O O O O O Hf Hf O O O Hf O Hf Hf O O P O O Li O P O O O Li O P P O O Li O Li", "tags": "01010000111000011101111001001111111001100001110001010110001110011110111022211112211121111122122211112122122121122121211221212111121112221121111211111111111111111111", "positions_angstrom": [[4.026, 0.804, 6.092], [7.906, 3.442, 12.059], [7.85, 9.579, 5.246], [7.352, 6.75, 10.311], [6.425, 9.243, 6.004], [7.815, 1.216, 8.46], [9.622, 6.257, 5.922], [5.628, 2.714, 8.74], [4.574, 7.586, 10.745], [2.614, 2.721, 10.593], [0.942, 5.728, 11.583], [0.784, 2.546, 5.402], [5.471, 4.987, 5.453], [0.204, 5.222, 5.221], [9.85, 6.064, 7.54], [5.039, 7.336, 9.197], [6.771, 1.9, 9.545], [1.804, 9.986, 9.493], [6.724, 6.075, 7.514], [6.334, 6.36, 9.055], [10.207, 4.49, 9.624], [3.562, 3.953, 10.149], [0.196, 4.344, 11.168], [9.876, 7.841, 5.575], [8.093, 5.905, 5.412], [5.258, 8.967, 11.134], [2.8, 4.302, 5.341], [1.184, 4.244, 7.414], [6.776, 6.325, 11.815], [5.89, 0.811, 10.352], [1.511, 6.312, 9.093], [2.294, 1.984, 9.205], [7.597, 2.552, 13.335], [4.715, 3.997, 9.014], [5.825, 4.957, 9.621], [3.598, 0.368, 7.626], [8.024, 10.09, 8.37], [1.543, 6.882, 10.614], [5.162, 6.476, 11.785], [4.524, 2.376, 5.936], [1.084, 0.961, 5.705], [5.212, 10.276, 5.62], [9.383, 9.387, 5.816], [8.795, 9.663, 11.33], [9.441, 4.037, 12.118], [3.386, 1.892, 11.711], [1.238, 4.073, 5.802], [2.177, 0.593, 8.415], [4.113, 4.438, 7.593], [4.883, 0.256, 12.832], [6.049, 7.687, 5.605], [3.014, 7.406, 10.937], [2.629, 0.649, 5.224], [8.295, 9.414, 9.806], [5.905, 10.343, 11.645], [6.734, 9.429, 7.606], [9.28, 9.691, 7.421], [1.032, 0.646, 7.292], [7.645, 2.752, 10.612], [1.235, 3.143, 11.27], [0.668, 8.199, 10.807], [10.432, 10.447, 5.123], [4.257, 4.004, 6.036], [7.48, 10.283, 12.063], [7.053, 4.807, 12.183], [1.13, 9.733, 10.944], [10.204, 10.499, 11.243], [0.467, 5.274, 8.434], [3.3, 0.631, 12.718], [9.176, 8.322, 12.204], [2.277, 10.051, 12.037], [6.55, 6.152, 5.919], [5.186, 10.666, 22.848], [7.652, 9.246, 21.505], [2.636, 10.789, 22.961], [0.068, 2.32, 17.807], [7.674, 3.187, 19.102], [0.616, 7.129, 16.878], [0.788, 5.525, 18.386], [10.159, 10.817, 23.004], [9.488, 2.243, 22.651], [2.028, 0.981, 16.504], [-0.09, 9.077, 20.926], [2.712, 0.99, 14.157], [9.254, 5.58, 22.518], [1.025, 7.343, 19.294], [7.187, 7.318, 13.043], [6.769, 9.288, 16.467], [5.163, 5.945, 20.906], [5.066, 9.02, 18.054], [2.747, 7.447, 22.889], [7.676, 5.394, 21.334], [2.048, 2.069, 18.242], [0.251, 3.906, 22.798], [8.12, 7.272, 22.979], [6.407, 10.851, 21.278], [5.448, 4.435, 18.732], [9.343, 5.349, 18.188], [1.608, 3.881, 19.215], [2.587, 7.707, 16.043], [5.215, 2.19, 21.042], [3.451, 9.664, 19.156], [3.891, 9.129, 22.399], [1.58, 3.902, 21.272], [5.414, 2.309, 18.551], [2.403, 9.156, 20.985], [1.292, 10.852, 21.355], [3.69, 3.091, 17.601], [3.942, 1.943, 22.652], [8.786, 1.736, 18.173], [6.169, 2.951, 16.822], [9.313, 8.922, 22.556], [0.06, 7.332, 22.86], [4.935, 9.327, 20.642], [2.481, 5.694, 21.044], [-0.067, 2.017, 20.966], [5.468, 2.633, 23.66], [4.773, 4.65, 16.679], [9.176, 10.265, 18.524], [8.338, 3.852, 23.36], [6.617, 7.221, 21.461], [7.234, 5.198, 19.034], [7.726, 1.762, 21.93], [-0.043, 5.585, 20.867], [4.01, 5.83, 22.553], [8.857, 6.312, 16.448], [6.762, 11.058, 19.16], [1.437, 10.659, 19.227], [2.308, 8.886, 17.68], [3.167, 3.907, 22.722], [8.945, 8.082, 17.534], [8.878, 4.486, 15.459], [1.357, 4.611, 16.601], [5.239, 7.659, 22.835], [2.421, 2.038, 21.13], [1.374, 7.356, 21.29], [7.344, 3.272, 15.251], [3.816, 1.039, 19.015], [5.699, 5.185, 23.34], [7.042, 5.897, 17.123], [0.288, 8.864, 18.251], [3.698, 6.33, 16.922], [7.395, 9.09, 18.391], [6.528, 3.7, 22.42], [3.334, 4.213, 15.089], [7.17, 7.388, 19.481], [8.524, 7.969, 13.598], [5.015, 11.103, 16.63], [9.26, 6.843, 14.313], [4.542, 4.794, 13.73], [1.635, 9.405, 15.086], [1.889, 4.753, 15.135], [4.364, 8.821, 15.624], [1.986, 6.248, 14.699], [8.359, 9.173, 14.42], [-0.13, 2.72, 15.731], [8.413, 1.758, 16.237], [5.25, 9.629, 16.578], [1.589, 10.932, 15.148], [0.24, 0.976, 14.764], [0.942, 3.992, 14.247], [9.904, 4.984, 13.908], [5.88, 4.623, 14.934], [8.947, 10.844, 15.021]]}, "run_times": ["melt and quench of 2 cells with the learned potential PET-MAD, 64 runs (164 atoms): 2,331 to 5,961 s each on 4 vCPUs (AMD EPYC, Intel Xeon).", "r²SCAN relaxation, 128 runs (164 atoms): 110 to 1,378 s each on 16 vCPUs (AMD EPYC, Intel Xeon).", "HSE06 single point, 4 runs (164 atoms): 411 to 694 s each on 16 vCPUs (AMD EPYC, Intel Xeon)."]}